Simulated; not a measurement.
{"property": "hyperfine couplings of a paramagnetic defect, as ESR and ENDOR would see them", "host": "α-quartz SiO₂", "formula": "SiO2", "defect": "F on a site of O next to Mg on a site of Si", "symbol": "F_O–Mg_Si", "charge": 0, "spin_S": "1/2", "method": "Every coupling is calculated by DFT, and not measured, in the plane-wave PAW program VASP 6.6.1 (a patched build), with the tensors as in Szász, Hornos, Marsman and Gali (Phys. Rev. B 88, 075202). Each is under its method's name: the screened hybrid HSE06; DD-PBE0, an unscreened hybrid with a share of 1/ε∞ = 0.417 of exact exchange (with ε∞ from r²SCAN in our DFT code); the meta-GGA r²SCAN; or the GGA PBEsol. With less exact exchange a trapped carrier tends to spread further. The cell has 144 sites, on r²SCAN's lattice from our DFT code, with the Γ point alone, a cutoff of 405 eV and the PAW files F, Mg_pv, O and Si_GW. The starting structure and the spin came from an earlier search over sites, shapes and spins, in r²SCAN and HSE06 in our DFT code. HSE06 relaxed it at that spin, aiming at forces under 0.05 eV/Å. Each method was then made self-consistent at that one structure and spin, from HSE06's orbitals. The contact term includes VASP's perturbative term for the core's polarisation at F and O, which VASP finds with a GGA's potential in every method. It leaves out the frozen core's polarisation at Mg and Si. The calculation is scalar-relativistic, with no spin–orbit coupling, and so has no g shift and no orbital term. It has no vibrations either. Nuclear spins, moments and abundances are from EasySpin's table, after Stone (IAEA INDC(NDS)-0658 and 0650).", "lab_check": "For nuclei other than transition-metal guests' own, the method passed its check against 73 measured couplings of 45 centres: HSE06's median error in a coupling's size was 7%, with 65 within 30%. DD-PBE0's was 7%, r²SCAN's 10% and PBEsol's 19%. HSE06's median error in 16 measured quadrupole couplings' sizes was 8%, and 58 of 71 centres had the point group of their source's model. Signs weren't checked, and many of the measured values were read from abstracts or from others' tables. Another 8 measured centres have no finished calculation.", "known_error": "In tests in HSE06 on a few centres, the largest coupling of the atom with the most spin changed by up to 7% in a cell twice as large (5 centres, in SiC, AlN, Si₃N₄ and HfO₂), by up to 3% with a higher cutoff and finer grids (9 centres), and by under 1% when relaxed further (10). In the first two of those tests, weaker couplings changed by up to 11% and 6%. All of those were at the Γ point. For five more centres in smaller cells of InGaZnO₄, In₂O₃ and ZnO, three of them at a mean-value point, the higher cutoff and finer grids changed none by over 4%. In narrower gaps the spin reaches further, and the errors are larger: for Se⁺ in Si, in PBEsol, 512 sites on a mesh changed the nearest Si's coupling by about 20%, and a weaker one by over a factor of two. Each PAW file was tested on a few small radicals or free ions, against all-electron X2C in PySCF in the same functional, with the coupling's operator by our own code. Each isotope below has VASP's error in a for the worst test with s-like spin, and for the worst with pure p or d spin, whose a comes from polarisation alone, where there was such a test. Those errors are percentages of the all-electron HSE06 value, and a positive one lies on the side away from zero. With p or d spin, much of r²SCAN's and PBEsol's difference from HSE06 in a is this error in the core's treatment, so b and the atoms' spins compare the functionals more fairly. The field gradients weren't tested in that way. Quadrupole couplings of B, Zn, Ga, Ge and In may be somewhat off. Searching 61 defects again, with three times the random moves, found a lower state at 7 of their 183 stable charges (4%).", "definitions": "Couplings are for H = S·A·I, with the state's whole spin S, and include the sign of the isotope's magnetic moment. The isotropic part a is the contact term. The axial part b is half of the dipolar principal value of largest size, so an axial tensor has a + 2b along its axis and a − b across it. At g = 2, 28.0 MHz splits a line by 1 mT. Vzz is the electric field gradient's principal value of largest size, and η is |Vxx − Vyy|/|Vzz|. In the methods other than HSE06, b and Vzz are from the principal values whose axes lie nearest to HSE06's. An atom's spin is the net spin, in electrons, of all the space that is nearer to it than to any other atom, so a vacancy's is shared among its neighbours. The parts by angular momentum are those within its PAW sphere, which misses much of a diffuse orbital and can take in some of a neighbour's. Places are in Å from the defect's middle. They and the axes are in the Cartesian frame of the primitive cell below. A small v is a vacancy.", "notes": ["DD-PBE0 gathers the spin more tightly, and has a force of 0.7 eV/Å at this structure. In a host that screens so weakly HSE06 can still spread a hole too far."], "structure_in_HSE06": {"in_words": "One Mg lies on a 4-fold site of Si, with 3 O at 1.82 to 1.99 Å and 1 F at 1.95 Å. One F lies on a 2-fold site of O, with 1 Si at 1.63 Å and 1 Mg at 1.95 Å. Those two atoms are 1.95 Å apart.", "atoms_as_element_x_y_z_spin": ["Mg 0.28 -0.86 0.37 -0.01", "F -0.28 0.86 -0.37 0.00", "Si -1.27 1.34 -1.56 0.00", "O 0.44 -1.87 -1.14 0.03", "O -0.65 -1.28 1.88 0.03", "O 2.04 -0.31 1.09 0.85"]}, "spin_on_all_atoms_by_element": {"HSE06": {"F": 0.0, "Mg": -0.01, "O": 1.01, "Si": -0.01}, "DD-PBE0": {"F": 0.0, "Mg": 0.0, "O": 1.01, "Si": -0.01}, "r²SCAN": {"F": 0.0, "Mg": -0.01, "O": 1.02, "Si": -0.01}, "PBEsol": {"F": 0.0, "Mg": -0.01, "O": 1.01, "Si": -0.01}}, "isotopes": {"¹⁹F": {"I": "1/2", "γ/2π_MHz/T": 40.078, "natural_abundance_percent": 100.0, "tests_on_radicals": {"with s-like spin": {"all_electron_a_in_HSE06_MHz": 999, "VASP's_error_percent": {"HSE06": -1, "r²SCAN": 7, "PBEsol": 0}}, "with pure p spin": {"all_electron_a_in_HSE06_MHz": 153, "VASP's_error_percent": {"HSE06": 32, "r²SCAN": 205, "PBEsol": 59}}, "VASP's_error_in_b_in_HSE06_percent": 1}}, "²⁵Mg": {"I": "5/2", "γ/2π_MHz/T": -2.608, "Q_barn": 0.199, "natural_abundance_percent": 10.0, "tests_on_radicals": {"with s-like spin": {"all_electron_a_in_HSE06_MHz": -177, "VASP's_error_percent": {"HSE06": 0, "r²SCAN": -6, "PBEsol": 0}}, "VASP's_error_in_b_in_HSE06_percent": 1}}, "¹⁷O": {"I": "5/2", "γ/2π_MHz/T": -5.774, "Q_barn": -0.0256, "natural_abundance_percent": 0.038, "tests_on_radicals": {"with s-like spin": {"all_electron_a_in_HSE06_MHz": -275, "VASP's_error_percent": {"HSE06": 3, "r²SCAN": 15, "PBEsol": 6}}, "with pure p spin": {"all_electron_a_in_HSE06_MHz": -58.8, "VASP's_error_percent": {"HSE06": 5, "r²SCAN": 69, "PBEsol": 19}}, "VASP's_error_in_b_in_HSE06_percent": 2}}, "²⁹Si": {"I": "1/2", "γ/2π_MHz/T": -8.465, "natural_abundance_percent": 4.6832, "tests_on_radicals": {"with s-like spin": {"all_electron_a_in_HSE06_MHz": -416, "VASP's_error_percent": {"HSE06": 1, "r²SCAN": -5, "PBEsol": 2}}, "with pure p spin": {"all_electron_a_in_HSE06_MHz": -145, "VASP's_error_percent": {"HSE06": 3, "r²SCAN": -15, "PBEsol": 8}}, "VASP's_error_in_b_in_HSE06_percent": -1}}}, "about_the_shells": "No symmetry was imposed on the runs. The approximate point group has those of the crystal's operations that keep the nearby atoms within 0.07 Å (0.2 Å in a flexible network, if its bonds match), and the main spins and their couplings within 15%, in HSE06 or on a mesh if one was run. Spins and tensors are averaged over it, since the supercell and its k-point often have less symmetry than the defect. Where they split like nuclei by more than that, the group found is too low. A shell is the nuclei of one element that lie about as far from the defect's middle and whose principal values match within about 5% of the largest, by symmetry or by chance. Its values are their mean, and its place, neighbours and axis are those of one of them. Only the defect's own atoms, those with the most spin and the most strongly coupled are given, and none that lies nearly as close to the defect's image in the next cell. The values are for one frozen structure, whose spin can be gathered on fewer atoms than ESR finds. A real centre that hops or tunnels between like distortions shows their average, and one on another of the host's sites may differ.", "approximate_point_group": "C1", "shells": [{"nucleus": "¹⁹F", "count": 1, "role": "the defect's own", "place_Å": "-0.28 0.86 -0.37", "from_the_nearest_atom_with_the_most_spin_Å": 2.98, "neighbours": "1 Si at 1.63 Å and 1 Mg at 1.95 Å", "spin_on_each_atom": {"HSE06": 0.0, "DD-PBE0": 0.0, "r²SCAN": -0.001, "PBEsol": -0.001}, "isotropic_a_MHz": {"HSE06": -2.78, "DD-PBE0": -2.21, "r²SCAN": -4.0, "PBEsol": -3.52}, "core's_part_of_a_in_HSE06_MHz": 0.08, "axial_b_MHz": {"HSE06": 2.26, "DD-PBE0": 2.37, "r²SCAN": 1.8, "PBEsol": 1.58}, "principal_values_in_HSE06_MHz": [-5.17, -4.92, 1.75], "axis_of_b_in_HSE06": "0.76 -0.36 0.54"}, {"nucleus": "²⁵Mg", "count": 1, "role": "the defect's own", "place_Å": "0.28 -0.86 0.37", "from_the_nearest_atom_with_the_most_spin_Å": 1.99, "neighbours": "3 O at 1.82 to 1.99 Å and 1 F at 1.95 Å", "spin_on_each_atom": {"HSE06": -0.005, "DD-PBE0": -0.003, "r²SCAN": -0.008, "PBEsol": -0.006}, "spin_in_its_sphere_in_HSE06": {"s": -0.001, "p": -0.002, "d": -0.001}, "isotropic_a_MHz": {"HSE06": 3.2, "DD-PBE0": 3.04, "r²SCAN": 3.7, "PBEsol": 3.57}, "axial_b_MHz": {"HSE06": -0.29, "DD-PBE0": -0.29, "r²SCAN": -0.18, "PBEsol": -0.15}, "principal_values_in_HSE06_MHz": [3.55, 3.44, 2.62], "axis_of_b_in_HSE06": "0.87 0.28 0.40", "quadrupole_coupling_eQVzz/h_MHz": {"HSE06": -24.3, "DD-PBE0": -24.9, "r²SCAN": -22.9, "PBEsol": -21.1}, "η_in_HSE06": 0.51}, {"nucleus": "¹⁷O", "count": 1, "role": "the one with the most spin in HSE06", "place_Å": "2.04 -0.31 1.09", "neighbours": "1 Si at 1.67 Å and 1 Mg at 1.99 Å", "spin_on_each_atom": {"HSE06": 0.852, "DD-PBE0": 0.928, "r²SCAN": 0.695, "PBEsol": 0.558}, "spin_in_its_sphere_in_HSE06": {"s": 0.012, "p": 0.672}, "isotropic_a_MHz": {"HSE06": -42.8, "DD-PBE0": -55.1, "r²SCAN": -76.4, "PBEsol": -16.7}, "core's_part_of_a_in_HSE06_MHz": 106, "axial_b_MHz": {"HSE06": -127, "DD-PBE0": -136, "r²SCAN": -105, "PBEsol": -81.5}, "principal_values_in_HSE06_MHz": [-296, 84.5, 83.5], "axis_of_b_in_HSE06": "-0.49 0.51 0.71", "quadrupole_coupling_eQVzz/h_MHz": {"HSE06": -14.3, "DD-PBE0": -15.7, "r²SCAN": -11.2, "PBEsol": -8.09}, "η_in_HSE06": 0.46}, {"nucleus": "²⁹Si", "count": 1, "place_Å": "2.94 -1.07 2.28", "from_the_nearest_atom_with_the_most_spin_Å": 1.67, "neighbours": "4 O at 1.59 to 1.67 Å", "spin_on_each_atom": {"HSE06": -0.009, "DD-PBE0": -0.007, "r²SCAN": -0.011, "PBEsol": -0.006}, "spin_in_its_sphere_in_HSE06": {"s": -0.004, "p": -0.01, "d": -0.001}, "isotropic_a_MHz": {"HSE06": 33.0, "DD-PBE0": 35.1, "r²SCAN": 30.3, "PBEsol": 24.6}, "axial_b_MHz": {"HSE06": -0.83, "DD-PBE0": -0.76, "r²SCAN": -0.58, "PBEsol": -0.55}, "principal_values_in_HSE06_MHz": [34.3, 33.4, 31.4], "axis_of_b_in_HSE06": "0.55 -0.49 0.68"}, {"nucleus": "¹⁷O", "count": 1, "place_Å": "2.99 0.01 3.45", "from_the_nearest_atom_with_the_most_spin_Å": 2.56, "neighbours": "2 Si at 1.60 to 1.62 Å", "spin_on_each_atom": {"HSE06": 0.037, "DD-PBE0": 0.025, "r²SCAN": 0.043, "PBEsol": 0.049}, "spin_in_its_sphere_in_HSE06": {"s": 0.001, "p": 0.034}, "isotropic_a_MHz": {"HSE06": -7.3, "DD-PBE0": -8.37, "r²SCAN": -8.16, "PBEsol": -4.06}, "core's_part_of_a_in_HSE06_MHz": 5.71, "axial_b_MHz": {"HSE06": -7.27, "DD-PBE0": -5.34, "r²SCAN": -8.11, "PBEsol": -8.28}, "principal_values_in_HSE06_MHz": [-21.8, -0.18, 0.12], "axis_of_b_in_HSE06": "0.64 -0.32 0.70", "quadrupole_coupling_eQVzz/h_MHz": {"HSE06": -5.02, "DD-PBE0": -5.23, "r²SCAN": -4.69, "PBEsol": -4.6}, "η_in_HSE06": 0.19}, {"nucleus": "¹⁷O", "count": 1, "place_Å": "4.31 -1.37 1.51", "from_the_nearest_atom_with_the_most_spin_Å": 2.54, "neighbours": "2 Si at 1.60 to 1.63 Å", "spin_on_each_atom": {"HSE06": 0.047, "DD-PBE0": 0.033, "r²SCAN": 0.052, "PBEsol": 0.056}, "spin_in_its_sphere_in_HSE06": {"s": 0.001, "p": 0.043}, "isotropic_a_MHz": {"HSE06": -1.98, "DD-PBE0": -3.4, "r²SCAN": -4.03, "PBEsol": -0.35}, "core's_part_of_a_in_HSE06_MHz": 7.31, "axial_b_MHz": {"HSE06": -9.04, "DD-PBE0": -6.96, "r²SCAN": -9.62, "PBEsol": -9.54}, "principal_values_in_HSE06_MHz": [-20.1, 7.14, 6.98], "axis_of_b_in_HSE06": "0.79 -0.19 0.58", "quadrupole_coupling_eQVzz/h_MHz": {"HSE06": -5.12, "DD-PBE0": -5.31, "r²SCAN": -4.88, "PBEsol": -4.85}, "η_in_HSE06": 0.32}, {"nucleus": "¹⁷O", "count": 1, "place_Å": "-0.65 -1.28 1.88", "from_the_nearest_atom_with_the_most_spin_Å": 2.97, "neighbours": "1 Si at 1.57 Å and 1 Mg at 1.82 Å", "spin_on_each_atom": {"HSE06": 0.034, "DD-PBE0": 0.01, "r²SCAN": 0.098, "PBEsol": 0.137}, "spin_in_its_sphere_in_HSE06": {"s": 0.001, "p": 0.029}, "isotropic_a_MHz": {"HSE06": -5.12, "DD-PBE0": -3.31, "r²SCAN": -12.1, "PBEsol": -5.75}, "core's_part_of_a_in_HSE06_MHz": 4.65, "axial_b_MHz": {"HSE06": -5.64, "DD-PBE0": -1.93, "r²SCAN": -15.1, "PBEsol": -19.8}, "principal_values_in_HSE06_MHz": [-16.4, 0.67, 0.38], "axis_of_b_in_HSE06": "0.55 0.78 0.30", "quadrupole_coupling_eQVzz/h_MHz": {"HSE06": -2.53, "DD-PBE0": -2.77, "r²SCAN": -1.85, "PBEsol": -1.65}, "η_in_HSE06": 0.07}, {"nucleus": "¹⁷O", "count": 1, "place_Å": "0.44 -1.87 -1.14", "from_the_nearest_atom_with_the_most_spin_Å": 3.16, "neighbours": "1 Si at 1.56 Å and 1 Mg at 1.82 Å", "spin_on_each_atom": {"HSE06": 0.033, "DD-PBE0": 0.01, "r²SCAN": 0.09, "PBEsol": 0.126}, "spin_in_its_sphere_in_HSE06": {"p": 0.029}, "isotropic_a_MHz": {"HSE06": -1.7, "DD-PBE0": -0.93, "r²SCAN": -8.38, "PBEsol": -3.15}, "core's_part_of_a_in_HSE06_MHz": 4.59, "axial_b_MHz": {"HSE06": -5.61, "DD-PBE0": -2.1, "r²SCAN": -14.0, "PBEsol": -18.4}, "principal_values_in_HSE06_MHz": [-12.9, 3.99, 3.83], "axis_of_b_in_HSE06": "0.83 0.44 0.36", "quadrupole_coupling_eQVzz/h_MHz": {"HSE06": -2.49, "DD-PBE0": -2.72, "r²SCAN": -1.9, "PBEsol": -1.73}, "η_in_HSE06": 0.56}], "agreement_between_methods": {"about": "Each is against HSE06. The overlap is 1 − Σ|s − s′|/Σ(|s| + |s′|) over all atoms, and is 1 where their spins are the same. The counts and the mean are over the shells above that have a principal value of 5 MHz or more in HSE06, and the mean is of the changes' sizes, in the principal value whose axis lies nearest to that of HSE06's largest.", "DD-PBE0": {"overlap_of_the_atoms'_spins": 0.92, "shells_with_the_same_sign_of_a": "7 of 7", "same_strongest_shell": true, "mean_change_in_the_largest_principal_value_percent": 24}, "r²SCAN": {"overlap_of_the_atoms'_spins": 0.84, "shells_with_the_same_sign_of_a": "7 of 7", "same_strongest_shell": true, "mean_change_in_the_largest_principal_value_percent": 57}, "PBEsol": {"overlap_of_the_atoms'_spins": 0.71, "shells_with_the_same_sign_of_a": "7 of 7", "same_strongest_shell": true, "mean_change_in_the_largest_principal_value_percent": 67}}, "host_crystal": {"space_group": "P3_221", "primitive_cell_Å": ["4.9192 0.0000 0.0000", "-2.4596 4.2602 0.0000", "0.0000 0.0000 5.4160"], "supercell_matrix": [[-2, 1, 0], [-2, -3, 0], [2, 1, 2]], "nearest_image_Å": 13}, "run_times": ["a rough start in PBEsol or PBEsol+U, an HSE06 relaxation, and the couplings in HSE06 and then in the three other methods, in VASP (144 atoms): 4,751 s on 16 vCPUs (AMD EPYC)."]}